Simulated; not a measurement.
{"material": "amorphous SiO₂/largely crystalline HfO₂ with an oxide layer of 75% Sr and 25% Nb", "family": "dipole layers between amorphous silica and largely crystalline hafnia", "design": {"dopant": "Nb", "codopant": "Sr", "share": 75}, "added_cations_1e14_per_cm2": {"Nb": 1.81, "Sr": 5.44}, "method": "Learned potentials made this structure. NEP89 quenched the two films, and PET-MAD relaxed them, and then, with every mass set to 25 u, melted the middle of the stack at 5000 K, held it at 3200 K for 4.5 ps, cooled it to 1400 K in 9 ps and then to 100 K, and relaxed it. r²SCAN at 500 eV (PAW, Γ point, dipole correction) then relaxed it for up to 12 steps, towards 0.12 eV/Å. Atoms tagged 0 stayed where the potentials put them, and those tagged 2 moved as one body. The undoped stacks' and crystalline oxides' values were calculated beforehand in the DFT code, with the same PAW files. A threshold shift is the vacuum step of a blank, which is the same stack with a layer of HfO₂, less this stack's.", "check_against_measurements": "This method missed its check: for six elements, differences between mean shifts were 0.32 V off, where 0.25 was allowed and predicting no change gives 0.44. That supports a large change's direction, and not its size. The other quantities are unchecked. No measured shift was compared for Nb. Measured with Sr alone, in other stacks: the most negative of five caps of unknown dose (Kirsch et al., Applied Physics Letters, 2008), whose shifts were 0.25 to 0.6 V in size (Sivasubramani et al., VLSI Symposium 2007).", "limits": "There is no silicon channel, gate metal or fixed charge, and the layer was put at the interface by hand. The potentials have no explicit long-range electrostatics. PET-MAD's energies favour large dipoles more than r²SCAN's do, so it probably exaggerates differences between layers. The slab's free faces can set its gap. The melt's height is fixed by an assumed volume for each oxide, which the added thickness mostly repeats.", "note": "This is one small glass. Its step scatters from glass to glass by 0.6 to 1.2 V, depending on the layer, so only the mean of many is a prediction. A state's shares are as the DFT code divides it among the atoms, and another division would give other shares.", "zero_of_the_shifts": "The blank only adds HfO₂ to HfO₂, which should shift nothing, yet its vacuum step lies 0.26 ± 0.05 V from that of the stack with no layer, for an unknown cause. So the zero of these shifts is unsure by about that much, and those from the blank were mostly more negative than the measured ones.", "threshold_shift_of_all_cells_V": {"mean": -0.974, "standard_error": 0.083, "cells": 128, "mean_from_the_stack_with_no_layer": -0.709}, "r2SCAN": {"vacuum_step_hafnia_less_silica_eV": -0.21, "slab_gap_eV": 3.588, "highest_filled_state_shares": {"Si": 0.0, "O": 0.94, "Hf": 0.04, "Sr": 0.02, "Nb": 0.0}, "lowest_empty_state_shares": {"Si": 0.0, "O": 0.37, "Hf": 0.05, "Sr": 0.04, "Nb": 0.53}, "threshold_shift_V": -1.406, "largest_force_left_eV_per_angstrom": 0.17, "dopants": {"Nb": {"effective_coordination_number": 4.11, "oxygen_bond_angstrom": 1.885, "share_of_its_oxygens_on_Si": 0.11, "share_of_its_oxygens_on_Hf": 0.56}, "Sr": {"effective_coordination_number": 4.78, "oxygen_bond_angstrom": 2.519, "share_of_its_oxygens_on_Si": 0.36, "share_of_its_oxygens_on_Hf": 0.5}}, "Si_O_Si_bridges": 45, "oxygens_on_one_Si": 6, "O_O_bonds": 0}, "structure_from_the_learned_potentials": {"cell_angstrom": [10.5, 10.5, 29.0], "elements": "Si O Si O O O O O O Si O O O O Si Si O Si O Si O O O O Si O Si Si O O Si O O Si Si Si O O O Si O Si O O O Si Si Si Si O O O O O O O O O O O Si Si O O Si O O Si O O O O Hf O O O O O O O O O O O Hf Hf Hf O Hf O O O O O Hf Hf O O Hf O Hf O O O Hf O O O O Hf Hf O O Hf O O O O Hf Hf O O Hf Hf O O Hf O O Hf O O O Hf Hf O O O Hf O Hf O Hf O O O O Sr O Sr Sr O Sr Nb O O O Sr O O O Sr Nb", "tags": "1110101011001010111000011000011000001001101011011110011011100010000111001111212221121112122211122121222212112221222121112112111221111221122122221111111111111111111", "positions_angstrom": [[5.067, 9.611, 11.338], [10.294, 0.933, 10.055], [4.068, 2.027, 13.866], [9.895, 1.526, 6.071], [6.823, 2.837, 11.218], [2.95, 8.216, 5.349], [3.929, 9.09, 12.292], [3.954, 6.67, 8.773], [9.199, 3.025, 11.241], [9.676, 1.478, 11.456], [7.539, 0.433, 5.302], [5.524, 9.154, 5.274], [10.074, 6.047, 11.294], [8.316, 4.594, 7.714], [7.924, 9.474, 11.408], [4.426, 3.384, 8.596], [4.911, 2.898, 12.757], [7.006, 5.248, 8.509], [1.836, 2.342, 10.516], [0.412, 2.685, 6.614], [1.203, 8.597, 7.26], [1.874, 0.763, 8.238], [1.94, 2.366, 6.197], [9.296, 6.975, 13.85], [8.941, 6.558, 12.372], [10.326, 4.081, 6.049], [7.068, 9.426, 5.744], [8.041, 10.284, 8.343], [0.317, 2.795, 8.242], [5.237, 8.692, 9.972], [1.725, 2.544, 12.163], [9.375, 7.399, 7.294], [2.1, 6.208, 6.843], [9.219, 7.242, 5.677], [4.06, 9.236, 6.003], [2.875, 1.327, 7.048], [0.374, 1.625, 12.551], [3.12, 4.274, 8.268], [8.546, 5.795, 5.352], [7.912, 4.044, 11.221], [6.495, 9.501, 12.184], [1.636, 7.568, 6.07], [7.963, 5.161, 12.439], [5.764, 4.244, 8.243], [7.549, 5.045, 10.013], [5.308, 2.319, 11.282], [8.265, 1.59, 6.179], [5.072, 7.822, 8.599], [0.687, 6.948, 10.508], [4.455, 3.115, 10.18], [7.702, 9.967, 9.874], [0.289, 7.352, 5.144], [3.415, 0.221, 6.004], [8.408, 7.955, 11.6], [1.582, 7.663, 11.617], [9.588, 9.929, 8.008], [6.42, 6.812, 8.32], [5.049, 0.742, 11.026], [8.804, 0.219, 12.054], [7.849, 1.303, 7.758], [10.303, 8.498, 8.057], [2.657, 5.803, 8.318], [1.542, 5.982, 9.494], [7.112, 9.356, 7.376], [8.732, 4.411, 6.17], [4.313, 8.902, 7.554], [8.168, 8.371, 5.142], [0.991, 1.718, 9.259], [2.771, 1.517, 12.976], [10.467, 8.08, 9.592], [4.19, 2.051, 7.694], [7.878, 3.098, 5.678], [4.389, 9.871, 18.338], [6.043, 5.935, 18.177], [9.476, 5.914, 18.19], [0.73, 8.451, 20.076], [0.747, 4.231, 23.857], [4.152, 3.165, 19.91], [4.248, 4.232, 23.857], [0.748, 9.481, 23.857], [9.5, 1.822, 21.848], [4.253, 0.63, 20.165], [0.857, 3.126, 19.894], [7.748, 9.48, 23.856], [7.79, 9.918, 18.244], [4.326, 4.726, 18.559], [6.09, 7.322, 19.678], [4.25, 9.48, 23.857], [2.424, 7.247, 19.718], [5.999, 9.797, 22.037], [5.997, 1.824, 21.848], [9.5, 9.797, 22.036], [7.784, 0.674, 20.073], [7.796, 8.475, 19.912], [0.605, 4.655, 18.601], [2.498, 8.33, 23.428], [4.245, 7.04, 23.795], [0.59, 5.926, 20.218], [9.499, 3.08, 23.43], [0.913, 4.804, 16.406], [4.249, 5.665, 22.327], [7.751, 4.231, 23.858], [7.751, 7.038, 23.798], [4.25, 1.79, 23.804], [9.424, 7.305, 19.734], [2.498, 4.549, 22.039], [4.162, 8.395, 19.68], [9.577, 8.61, 18.017], [9.5, 4.544, 22.035], [5.999, 3.08, 23.43], [9.5, 8.329, 23.428], [5.938, 0.681, 18.199], [0.749, 7.038, 23.801], [4.25, 0.418, 22.332], [2.493, 7.076, 21.843], [4.361, 5.948, 20.192], [0.75, 1.79, 23.803], [2.609, 3.121, 17.829], [7.715, 4.567, 18.282], [0.752, 9.762, 18.582], [2.5, 1.828, 21.849], [7.823, 4.252, 16.32], [9.492, 1.999, 19.73], [2.499, 3.082, 23.432], [0.781, 0.621, 20.199], [2.02, 8.167, 17.856], [2.536, 1.886, 19.709], [6.0, 4.548, 22.039], [6.0, 7.073, 21.845], [5.974, 2.058, 19.68], [7.751, 5.938, 20.148], [9.546, 3.334, 18.149], [7.723, 3.166, 19.828], [7.75, 0.415, 22.33], [0.748, 5.667, 22.327], [9.679, 0.664, 18.193], [2.01, 7.461, 14.823], [7.749, 1.788, 23.799], [0.75, 0.417, 22.33], [2.422, 5.578, 18.627], [7.751, 5.664, 22.328], [9.502, 7.073, 21.845], [5.999, 8.33, 23.427], [2.5, 9.801, 22.04], [2.513, 0.379, 18.244], [3.831, 5.504, 16.585], [1.892, 4.017, 12.681], [1.814, 9.596, 13.036], [4.109, 9.04, 16.409], [5.83, 4.769, 15.283], [10.157, 6.954, 16.013], [5.878, 3.434, 18.084], [9.042, 2.017, 16.135], [2.089, 3.401, 16.059], [4.862, 0.879, 14.549], [7.849, 10.334, 16.299], [4.747, 7.006, 14.618], [6.087, 9.453, 14.889], [6.134, 8.667, 18.074], [3.67, 3.248, 14.915], [1.016, 2.051, 15.647], [2.987, 6.154, 12.721], [3.478, 7.322, 15.946]]}, "structure_after_r2SCAN": {"cell_angstrom": [10.5, 10.5, 29.0], "elements": "Si O Si O O O O O O Si O O O O Si Si O Si O Si O O O O Si O Si Si O O Si O O Si Si Si O O O Si O Si O O O Si Si Si Si O O O O O O O O O O O Si Si O O Si O O Si O O O O Hf O O O O O O O O O O O Hf Hf Hf O Hf O O O O O Hf Hf O O Hf O Hf O O O Hf O O O O Hf Hf O O Hf O O O O Hf Hf O O Hf Hf O O Hf O O Hf O O O Hf Hf O O O Hf O Hf O Hf O O O O Sr O Sr Sr O Sr Nb O O O Sr O O O Sr Nb", "tags": "1110101011001010111000011000011000001001101011011110011011100010000111001111212221121112122211122121222212112221222121112112111221111221122122221111111111111111111", "positions_angstrom": [[5.171, 9.459, 11.182], [10.337, 0.917, 10.053], [4.188, 1.499, 13.628], [9.895, 1.526, 6.071], [6.859, 2.779, 10.913], [2.95, 8.216, 5.349], [4.038, 8.74, 11.993], [3.954, 6.67, 8.773], [9.211, 3.029, 11.175], [9.726, 1.498, 11.442], [7.539, 0.433, 5.302], [5.524, 9.154, 5.274], [10.054, 6.013, 11.277], [8.316, 4.594, 7.714], [7.995, 9.489, 11.406], [4.426, 3.384, 8.596], [5.242, 2.36, 12.705], [7.001, 5.252, 8.456], [1.827, 2.444, 10.449], [0.412, 2.685, 6.614], [1.203, 8.597, 7.26], [1.874, 0.763, 8.238], [1.94, 2.366, 6.197], [9.071, 6.854, 13.833], [8.876, 6.501, 12.316], [10.326, 4.081, 6.049], [7.068, 9.426, 5.744], [8.041, 10.284, 8.343], [0.317, 2.795, 8.242], [5.492, 8.574, 9.84], [1.819, 2.482, 12.1], [9.375, 7.399, 7.294], [2.1, 6.208, 6.843], [9.219, 7.242, 5.677], [4.06, 9.236, 6.003], [2.875, 1.327, 7.048], [0.404, 1.723, 12.526], [3.12, 4.274, 8.268], [8.546, 5.795, 5.352], [7.908, 4.013, 11.092], [6.54, 9.482, 12.125], [1.636, 7.568, 6.07], [7.897, 5.086, 12.345], [5.764, 4.244, 8.243], [7.536, 5.117, 9.965], [5.412, 2.11, 11.107], [8.265, 1.59, 6.179], [5.11, 7.77, 8.507], [0.678, 6.96, 10.541], [4.453, 3.032, 10.178], [7.766, 10.001, 9.881], [0.289, 7.352, 5.144], [3.415, 0.221, 6.004], [8.458, 7.958, 11.573], [1.531, 7.655, 11.677], [9.588, 9.929, 8.008], [6.411, 6.766, 8.118], [5.107, 0.562, 10.736], [8.833, 0.259, 12.063], [7.849, 1.303, 7.758], [10.303, 8.498, 8.057], [2.657, 5.803, 8.318], [1.58, 5.995, 9.532], [7.112, 9.356, 7.376], [8.732, 4.411, 6.17], [4.313, 8.902, 7.554], [8.168, 8.371, 5.142], [0.999, 1.725, 9.25], [2.877, 1.324, 12.633], [10.468, 8.061, 9.581], [4.19, 2.051, 7.694], [7.878, 3.098, 5.678], [4.488, 9.178, 17.993], [6.13, 5.217, 17.722], [9.546, 5.176, 17.796], [0.826, 7.694, 19.652], [0.817, 3.472, 23.452], [4.202, 2.418, 19.492], [4.319, 3.472, 23.452], [0.818, 8.721, 23.453], [9.57, 1.063, 21.443], [4.322, -0.11, 19.771], [0.911, 2.369, 19.519], [7.818, 8.72, 23.452], [7.874, 9.208, 17.856], [4.411, 3.997, 18.151], [6.166, 6.573, 19.258], [4.32, 8.721, 23.452], [2.494, 6.47, 19.332], [6.069, 9.038, 21.633], [6.067, 1.065, 21.443], [9.57, 9.038, 21.632], [7.87, -0.078, 19.67], [7.86, 7.728, 19.502], [0.669, 3.892, 18.213], [2.568, 7.57, 23.023], [4.315, 6.28, 23.39], [0.637, 5.175, 19.82], [9.57, 2.321, 23.025], [0.947, 4.094, 16.046], [4.319, 4.906, 21.922], [7.821, 3.471, 23.453], [7.821, 6.279, 23.393], [4.32, 1.031, 23.4], [9.491, 6.555, 19.338], [2.568, 3.79, 21.634], [4.217, 7.627, 19.241], [9.649, 7.883, 17.626], [9.57, 3.785, 21.63], [6.069, 2.32, 23.026], [9.57, 7.57, 23.024], [6.023, -0.023, 17.816], [0.819, 6.279, 23.397], [4.32, -0.341, 21.927], [2.563, 6.316, 21.439], [4.476, 5.194, 19.782], [0.82, 1.03, 23.398], [2.598, 2.381, 17.439], [7.798, 3.818, 17.882], [0.814, 9.042, 18.2], [2.571, 1.068, 21.445], [7.882, 3.527, 15.919], [9.563, 1.254, 19.335], [2.569, 2.322, 23.027], [0.838, -0.139, 19.804], [2.08, 7.3, 17.388], [2.592, 1.153, 19.316], [6.07, 3.788, 21.635], [6.07, 6.314, 21.441], [6.047, 1.341, 19.298], [7.81, 5.19, 19.734], [9.608, 2.584, 17.751], [7.806, 2.42, 19.444], [7.82, -0.344, 21.925], [0.818, 4.908, 21.923], [9.785, -0.068, 17.789], [2.056, 6.946, 14.518], [7.819, 1.029, 23.395], [0.82, -0.342, 21.926], [2.496, 4.767, 18.327], [7.821, 4.905, 21.923], [9.572, 6.313, 21.441], [6.069, 7.571, 23.023], [2.57, 9.042, 21.636], [2.57, -0.393, 17.868], [3.834, 4.899, 16.254], [2.14, 3.858, 12.796], [2.26, 9.409, 13.342], [4.09, 8.483, 16.074], [5.917, 4.314, 14.938], [10.324, 6.317, 15.713], [5.964, 2.709, 17.725], [9.168, 1.338, 15.685], [2.19, 2.757, 15.664], [4.558, 0.065, 14.127], [7.916, 9.715, 15.943], [4.767, 6.515, 14.349], [6.125, 8.794, 14.648], [6.208, 7.952, 17.648], [3.945, 2.603, 14.803], [1.237, 1.328, 15.182], [3.181, 6.09, 12.377], [3.435, 6.736, 15.712]]}, "run_times": ["melt and quench of 2 cells with the learned potential PET-MAD, 64 runs (163 atoms): 3,030 to 8,620 s each on 4 vCPUs (AMD EPYC, Intel Xeon).", "r²SCAN relaxation, 128 runs (163 atoms): 146 to 1,236 s each on 16 vCPUs (AMD EPYC, Intel Xeon).", "HSE06 single point, 4 runs (163 atoms): 432 to 804 s each on 16 vCPUs (AMD EPYC)."]}